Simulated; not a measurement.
{"formula": "PdRuF5", "space_group": "P-1", "property": "Bader charges", "method": {"name": "r²SCAN, with Bader's analysis of the density", "program": "our DFT code", "known_error": "In our tests on over 100 crystals, our DFT code's and VASP's mean charges of an element differed by 0.01 e in the median, and by about 0.3 e at most, in perchlorates, where our DFT code's match a calculation with all the electrons."}, "notes": ["A Bader charge is not an oxidation state: in a salt it's usually smaller, and in an alloy it also counts how the atoms share the space.", "Our own script averages the atoms' charges, and gives any maximum of the density on a bond between two like atoms of a non-metal or metalloid to those atoms.", "Electrons between the atoms, as in an electride, count as an atom's unless the density has a maximum there.", "The remaining notes are on the crystal's structure and ground state.", "Without a U, r²SCAN can turn an insulating oxide or halide with moments into a metal.", "r²SCAN can give a metal moments that are too large, or that the real one lacks, and can choose the wrong order."], "caution": "The crystal's structure or ground state is in some doubt; see the notes after the results.", "structure": {"cell": {"a": 5.388, "b": 5.549, "c": 7.53, "alpha": 70.09, "beta": 69.34, "gamma": 73.59}, "sites": [["Pd", "2i", 0.4976, 0.501, 0.2478], ["Ru", "1a", 0, 0, 0], ["Ru", "1b", 0, 0, 0.5], ["F", "2i", 0.0915, 0.0772, 0.7077], ["F", "2i", 0.2695, 0.6826, 0.0108], ["F", "2i", 0.2717, 0.2019, 0.9441], ["F", "2i", 0.2734, 0.6803, 0.5142], ["F", "2i", 0.2789, 0.1946, 0.3196]], "relaxed_in": "r²SCAN", "starting_structure": "a calculated one from the Alexandria database"}, "values": {"mean_charges_e": {"Pd": 1.16, "Ru": 1.99, "F": -0.63}, "mean_basin_volumes_Å3": {"Pd": 17.4, "Ru": 11.6, "F": 13.6}}, "ground_state": {"method": "r²SCAN", "program": "our DFT code", "energy_above_hull_meV_per_atom": 78, "magnetic_order": "ferromagnetic"}, "notes_on_the_results": {"notes": ["The remaining notes are on the crystal's structure and ground state.", "The crystal's relaxation began in space group C2/c with 14 atoms in the primitive cell, and didn't keep that symmetry.", "The ground state leaves out spin–orbit coupling, which is strong on Ru, and can change or remove the moments, and with them the order and any gap."]}, "run_times": {"this_property": ["Our DFT code, r²SCAN single point with Bader charges (28 atoms, 280 k-points, spin-polarised): 2.7 min on 16 vCPUs (AMD EPYC)."]}}